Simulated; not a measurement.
{"formula": "Rb3Sc3CrSe8", "space_group": "R-3m", "property": "magnetic ground state among collinear orders", "method": {"name": "r²SCAN+rVV10", "program": "dft", "known_error": "On metals of V to Ni other than oxides and halides in our tests, it told rightly whether a magnet has a net moment or is an antiferromagnet in 82 of 96, made strong magnets' net moments 14% too large on average, and gave moments to 13 of 22 that have no magnetic order. Its competing phases and elements may have used any of our builds. Put on one zero, their energies agreed within 0.13 meV per atom in nine of ten, but about one magnetic run in fifty ended in another state."}, "notes": ["The moments are spins alone, and a site's is that within a sphere whose radius is about 0.4 of its atom's shortest bond.", "A label such as Se2 counts that element's sites, in the structure's order.", "The polarisation is averaged over about 0.1 eV.", "Moments that are too large can reverse the polarisation's sign, as they do in iron.", "In our tests, without rVV10, r²SCAN made most magnetic metals' net moments too large, a few by over half. A weak moment can be several times too large, and even a large one may not be real.", "Without a U, r²SCAN+rVV10 can turn an insulating sulfide or selenide with moments into a metal, as r²SCAN did GaV₄S₈ in our tests, though most such metals had no gap in HSE06 either."], "caution": "Some of these results are doubtful; see the notes after them.", "structure": {"cell": {"a": 7.684, "c": 24.33}, "sites": [["Rb", "9d", 0.5, 0, 0.5], ["Sc", "9e", 0.5, 0, 0], ["Cr", "3a", 0, 0, 0], ["Se", "6c", 0, 0, 0.2703], ["Se", "18h", 0.1606, 0.8394, 0.0607]], "relaxed_in": "r²SCAN+rVV10", "starting_structure": "a calculated one from the Alexandria database"}, "values": {"magnetic_order": "ferromagnetic", "kind_of_order_is_decided_in_this_method": false, "net_moment_μB_per_formula_unit": 2.66, "magnetisation_T": 0.075, "site_moments_μB": {"Cr": 2.91, "Se2": -0.06}, "spin_polarisation_at_fermi_level_percent": 36, "list_of_orders": [{"order": "spins opposed in none of the Cr–Cr pairs at 7.68 Å and all at 9.24 Å", "energy_meV_per_magnetic_atom": -0.2}, {"order": "parallel spins", "energy_meV_per_magnetic_atom": 0}, {"order": "spins opposed in 2/3 of the Cr–Cr pairs at 7.68 Å and 2/3 at 9.24 Å", "energy_meV_per_magnetic_atom": 2.5}, {"order": "spins opposed in 2/3 of the Cr–Cr pairs at 7.68 Å and 1/3 at 9.24 Å", "energy_meV_per_magnetic_atom": 2.5}]}, "ground_state": {"method": "r²SCAN+rVV10", "program": "dft", "energy_above_hull_meV_per_atom": 56}, "notes_on_the_results": {"notes": ["By their coarse meshes of k-points, the list's energies can be several meV off.", "The magnetic order is undecided, since the lowest states are too close to rank with confidence. One of them has opposed spins and no net moment, and the values are for another.", "This is the lowest state found from seven collinear starts. The list's distances and energies, per Cr, are from rougher runs with fewer k-points, on the structure relaxed from parallel spins. With the full k-points, and relaxed only where that promised a gain, the best other state lies within 0.1 meV per Cr of it. The list leaves out the state without moments, which lies at +2147.", "The ground state's Fermi level lies about 0.4 eV below a gap of about 1.2 eV, with 1 hole between them for every 15 atoms."]}}